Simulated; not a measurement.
{"material": "amorphous As₅Te₅₈Se₃₇", "nominal_atomic_percent": {"As": 5.0, "Se": 37.0, "Te": 58.0}, "how_its_cells_were_made": "A learned potential (a NEP) cooled 6 melts of about 100 atoms (starting temperature 1200 K) at 0.7 K/ps, under 0.3 GPa, and another, PET-MAD, annealed them. VASP, in r²SCAN+rVV10 without spin, then relaxed each glass's atoms and volume at 0 K. The melts were cooled under a load, which was chosen to bring six trial glasses near their measured densities. So fast a quench leaves more disorder than a real glass has, and the composition may really crystallise or unmix.", "cell": "Number 3 of 6. One cell's values scatter about the glass's.", "atoms_in_the_cell": {"As": 4, "Se": 37, "Te": 58}, "structure": {"method": "A learned potential's quench, last relaxed in r²SCAN+rVV10 by our DFT code.", "cubic_cell_side_angstrom": 14.908, "positions_angstrom": {"As": [[13.76, 12.55, 12.34], [0.18, 3.29, 4.61], [13.52, 3.06, 14.55], [5.53, 6.67, 11.17]], "Se": [[8.92, 6.09, 9.58], [0.27, 12.47, 14.27], [13.36, 6.12, 2.52], [11.67, 8.78, 1.06], [11.36, 12.62, 1.44], [0.48, 5.56, 3.63], [1.83, 2.33, 3.25], [13.59, 2.26, 3.08], [7.35, 10.47, 12.82], [0.85, 2.39, 13.78], [2.69, 7.76, 5.93], [4.64, 2.13, 0.54], [6.07, 2.42, 7.72], [6.04, 8.62, 8.31], [11.02, 0.04, 6.66], [8.78, 11.66, 14.36], [8.32, 10.81, 2.82], [4.22, 4.71, 10.33], [7.37, 13.76, 6.1], [5.27, 1.03, 4.07], [0.01, 0.68, 10.82], [3.59, 3.38, 12.13], [12.07, 8.55, 5.14], [1.51, 9.38, 0.69], [1.19, 5.82, 8.74], [4.23, 13.31, 1.25], [8.7, 8.87, 11.81], [11.99, 10.95, 12.55], [7.32, 0.27, 14.8], [3.09, 0.37, 0.63], [13.97, 5.43, 14.25], [11.97, 14.41, 0.01], [11.77, 6.36, 4.21], [12.36, 2.22, 12.58], [4.62, 6.8, 13.36], [10.92, 7.35, 9.84], [11.44, 2.92, 3.96]], "Te": [[9.27, 10.29, 8.64], [4.32, 9.98, 13.6], [4.58, 8.79, 3.33], [2.87, 7.41, 1.69], [13.23, 12.64, 4.88], [4.01, 0.83, 9.22], [6.8, 5.73, 3.43], [14.9, 8.09, 5.43], [8.17, 3.42, 4.09], [8.48, 0.96, 7.02], [9.31, 12.59, 10.13], [3.25, 11.66, 8.47], [0.37, 10.81, 6.66], [7.19, 4.58, 13.41], [0.62, 3.4, 9.45], [8.27, 10.39, 5.32], [2.03, 1.85, 7.59], [9.08, 8.57, 0.89], [5.8, 1.87, 13.15], [7.01, 14.11, 3.58], [6.91, 3.28, 10.01], [4.19, 4.59, 3.39], [13.29, 10.93, 8.69], [12.17, 5.59, 11.23], [6.92, 13.82, 9.48], [3.24, 5.31, 5.92], [2.17, 11.44, 4.05], [6.41, 6.77, 6.25], [9.01, 7.78, 5.87], [12.73, 8.74, 13.61], [3.73, 14.53, 5.51], [9.93, 4.56, 7.7], [13.25, 14.72, 9.01], [2.19, 14.27, 11.01], [9.82, 3.19, 13.22], [0.11, 10.26, 2.63], [11.97, 2.42, 6.37], [9.27, 1.78, 10.59], [5.21, 10.61, 6.85], [9.19, 6.85, 13.54], [10.99, 13.85, 3.67], [1.53, 14.33, 3.82], [0.76, 11.16, 11.06], [5.13, 11.94, 10.54], [14.46, 14.63, 0.58], [3.78, 8.26, 9.97], [10.69, 4.65, 0.7], [11.24, 11.39, 6.83], [1.6, 4.88, 13.56], [11.62, 3.37, 9.63], [9.04, 14.03, 13.39], [6.07, 10.17, 1.38], [13.94, 6.63, 7.61], [2.17, 7.8, 12.43], [4.44, 12.71, 13.61], [8.9, 2.65, 1.5], [14.65, 8.6, 10.88], [14.83, 14.52, 6.52]]}}, "density": {"method": "The volume that VASP's r²SCAN+rVV10 gave after the learned potential's quench.", "known_error": "It was about 4% under the measured density in 32 chalcogenide glasses and films.", "g_per_cm3": 5.32}, "thermal_conductivity": {"method": "Calculated by the harmonic theory of Allen and Feldman, in r²SCAN+rVV10 without spin, by our plane-wave PAW DFT code. That relaxed the cell's atoms again at its volume, to 0.003 eV/Å, and found its force constants by perturbation theory, at 300 eV and Γ. They were interpolated to 4×4×4 wavevectors. The long-ranged forces of the Born charges are left out in this cell, where the filled and empty levels at that k-point, which may be a defect's, lie within 0.5 eV, and the levels there are smeared by 0.05 eV. A mode's diffusivity sums its couplings to the others by the heat flux, and we gave that sum's delta function a Gaussian's standard deviation of 0.28 meV, which is four spacings of the lower half of the modes. The modes have Bose–Einstein statistics, and the structure is frozen at every temperature. Anharmonicity, the long free paths of sound waves, any electrons' heat and a film's interfaces are left out.", "known_error": "It usually reads low, and it failed its check on changes. For about 35 chalcogenide glasses and films at room temperature, it gave a median of about 0.75 of the measured value, and 0.6 to 1.15 for eight in ten. Most bulk selenides read about 0.7, as did Ge₂Sb₂Te₅, the best-measured film, while one laboratory's films and two Te-rich glasses mostly read high. It followed the changes among bulk Ge–Ga–Se glasses, but among like tellurides it did worse than assuming none. Other temperatures are unchecked, and many such glasses soften or crystallise below 600 K.", "at_300_k_w_per_m_k": 0.144, "along_x_y_and_z_at_300_k_w_per_m_k": [0.152, 0.146, 0.135], "by_temperature_w_per_m_k": {"100 K": 0.137, "150 K": 0.141, "200 K": 0.143, "250 K": 0.144, "300 K": 0.144, "400 K": 0.145, "500 K": 0.145, "600 K": 0.145}}, "run_times": ["r²SCAN+rVV10 relaxation, perturbation theory and Allen–Feldman sums in our DFT code (99 atoms): 3,525 s on 16 vCPUs (AMD EPYC)."]}